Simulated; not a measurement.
{"formula": "Tl2InGaI4", "space_group": "P2/m", "property": "effective masses", "method": {"name": "r²SCAN+rVV10 without spin–orbit coupling or phonons, as the bare bands' conductivity masses, averaged over each edge's carriers at 300 K", "program": "The DFT code and BoltzTraP2 26.3.1", "known_error": "Without spin–orbit coupling, masses in compounds of Tl, Pb, Bi, Po or At can be far off, and in our tests on two lead chalcogenides were about four times the measured ones or more."}, "notes": ["A carrier's mass is the harmonic mean over directions.", "The distance to the next band is the least at one k-point, among the states within 0.1 eV of the edge.", "Spin–orbit coupling on its heavy atoms can change the masses markedly.", "Coordinates of k are in the reciprocal axes of the conventional cell.", "The remaining notes are on the crystal's structure and ground state.", "Without spin–orbit coupling, the gap in r²SCAN+rVV10 of a halide of Tl or Pb is typically about 10% too narrow.", "With spin–orbit coupling a gap in r²SCAN+rVV10 is usually too narrow, so it needn't be nearer the real one than the gap without."], "values": {"electron_mass_mₑ": 0.31, "electron_masses_by_direction_mₑ": {"along [101]": 0.28, "along b": 0.32, "along [10−1]": 0.34}, "electron_density_of_states_mass_mₑ": 0.39, "effective_density_of_conduction_states_at_300_K_per_cm3": 6e+18, "conduction_bottom_at": "zone-boundary point k = (0.5, 0.5, −0.5)", "distance_to_the_next_conduction_band_eV": 0.01, "hole_mass_mₑ": 0.3, "hole_masses_by_direction_mₑ": {"along b": 0.28, "at 2° from c": 0.3, "at 2° from the normal to the bc plane": 0.33}, "hole_density_of_states_mass_mₑ": 0.36, "effective_density_of_valence_states_at_300_K_per_cm3": 5.4e+18, "valence_top_at": "Γ", "distance_to_the_next_valence_band_eV": 0.51}, "structure": {"cell": {"a": 8.372, "b": 4.814, "c": 8.371, "beta": 109.32}, "sites": [["Tl", "1a", 0, 0, 0], ["Tl", "1e", 0.5, 0.5, 0], ["In", "1f", 0, 0.5, 0.5], ["Ga", "1g", 0.5, 0, 0.5], ["I", "2m", 0.2547, 0, 0.7408], ["I", "2n", 0.2621, 0.5, 0.2643]], "relaxed_in": "r²SCAN+rVV10", "starting_structure": "a calculated one from the Alexandria database"}, "ground_state": {"method": "r²SCAN+rVV10", "program": "dft", "energy_above_hull_meV_per_atom": 76, "magnetic_order": "none"}, "run_times": {"this_property": ["r²SCAN+rVV10 single point with band energies, 6 runs (8 atoms, 32 k-points): from 8 s (bands at 52 k-points) to 39 s (bands at 320 k-points) on 16 vCPUs, summing to 2.0 min.", "BoltzTraP2, band interpolation and Boltzmann transport (8 atoms, 3 bands, 795 irreducible k-points): 21 s on 4 vCPUs (AMD EPYC).", "Together these used 34 vCPU-minutes."]}}